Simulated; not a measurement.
{"layers_of": "CN", "formula": "CN", "series": "Only the coverage changes.", "face": "Al₃Ta(110)", "about": "Part of a network of reactions for the thermal atomic layer deposition of Al3Ta on itself. The slab was cut from the crystal at rev-vdW-DF2's lattice (a = 3.846, c = 8.550 Å), and is 8.1 Å thick, with its lowest 57% of atoms held and Al outermost. In rev-vdW-DF2 it had the lowest surface energy of 23 endings of 9 low-index faces that aren't polar, each in its smallest cell, at chemical potentials midway between those of the film's equilibria with its two neighbouring solids. In rev-vdW-DF2's tests of this slab with Cl, CO and an adatom, a finer k-mesh than the energies' moved an energy of adsorption by up to 0.01 eV (0.7%), a wider cell (where the site was the same) by 0.01 eV (0.6%), and more held layers by 0.04 eV (2.3%), where the percentages are of those energies' mean size.", "method": "Plane-wave PAW DFT in our DFT code. rev-vdW-DF2 made the structures and vibrations, from starts that learned potentials proposed, and r²SCAN+rVV10, optB88-vdW and RPBE are single points on those structures. optB88-vdW is close kin to rev-vdW-DF2, so their agreement shows little. RPBE has no dispersion, so it binds large fragments too weakly, to the slab and to each other. A star marks what is adsorbed. Energies are electronic, with no zero-point energy unless they say so. PET-MAD ran with D3 dispersion. The slab is Al66Ta18, with its lowest 48 atoms held, in a cell of 1.40 nm² by 25 Å, with a dipole correction. Its k-mesh is 2×2 shifted for structures and 3×3 for energies, which are extrapolated from a Gaussian smearing of 0.2 eV. Each energy had a search for lower electronic states. rev-vdW-DF2's also tested for a magnet, and the other methods have spin only where it found one. Each layer is the lowest that was found with every copy whole and touching the slab, and with no atom of the slab over about 1.8 Å from its site. It has to repeat with the cell, so an order that doesn't fit is missed. Copies may not come within bonding distance, of about 1.25 single bonds, except by metal, Si or B atoms, or as bare P. Nothing here tests a layer against breaking up, or against a compound of the film.", "known_errors": ["Against 9 binding energies of H, O and small molecules on Ru, Rh and Ir, derived from measurements, the mean absolute error was 0.33 eV (29% of the mean size) in rev-vdW-DF2, 0.49 (43%) in r²SCAN+rVV10, 0.33 (29%) in optB88-vdW and 0.29 (25%) in RPBE. In rev-vdW-DF2, all of them were too strong. RPBE's error is mostly that of NH₃ and two alkanes, which it binds too weakly or not at all. In rev-vdW-DF2, 7 differences between them of over 0.2 eV (0.61 on average) were 25% off, and 100% had the right sign. So rev-vdW-DF2 missed our pass mark (0.2 eV and 25%, with differences under 50% off and 85% right in sign). Trends between faces are barely tested. No measured case had a halogen, a precursor or a large ligand, or was on Mo or a compound.", "Against the 7 densest layers seen in vacuum on Ru and Rh, the mean absolute error was 0.10 of a layer (17% of the mean size) in rev-vdW-DF2, 0.14 (23%) in r²SCAN+rVV10, 0.10 (17%) in optB88-vdW and 0.08 (14%) in RPBE. Ours end where one more molecule binds by under 30 kT, partly at assumed temperatures, and Cl's and Br's were 56% and 31% too dense in rev-vdW-DF2, though slow sticking may limit the measured ones. Against 2 measured falls of binding with coverage on Ru, the mean absolute error was 0.18 eV (41% of the mean size) in rev-vdW-DF2, 0.15 (34%) in r²SCAN+rVV10, 0.18 (40%) in optB88-vdW and 0.07 (16%) in RPBE. So rev-vdW-DF2 met our pass mark (20% in the layers, and 0.2 eV and 50% in the falls). No measured case was of a large ligand, or on Mo or a compound.", "For 42 random fragments and faces, a search twice as long from another seed differed by 0.010 eV a copy on average over 216 counts (4% of their mean change with coverage), and 0.24 at worst, where no atom of the slab had moved by over 0.8 Å. Where one had, it was 0.037 eV a copy on average over 69 counts (11% of their mean change with coverage), and 0.23 at worst.", "In 54 random cases with no spin in the narrower cells, VASP's r²SCAN+rVV10 gave the changes in a copy's mean energy with coverage within 0.011 eV of this program's on average (2.4% of their mean size), and 0.05 eV at worst."], "search": "At each count the learned potential PET-MAD began 64 to 128 relaxations, of ordered and random arrangements and of changes to the lowest. Another learned potential also ranked the lowest, with short anneals. DFT relaxed up to 4 of each count, and a lower one may exist.", "reaction": "CH4(g) + NH3(g) → CN* + 3.5 H2(g)", "how_to_read": "A further copy's energy is the mean for those added since the row before. Structures have z from the clean slab's highest atom. Only the last listed copy vibrates, with everything else still, and it needn't be a typical one.", "clean_face_in_rev-vdW-DF2": {"sides_Å": [[10.88, 0.0], [-2.72, 12.82]], "repeats_of_its_smallest_cell": 6, "work_function_eV": 4.01, "highest_atoms_Å": "Ta 2.72 0.00 -1.26; Ta 8.16 0.00 -1.26; Ta 5.44 4.28 -1.26; Ta 0.00 4.27 -1.26; Ta 2.72 8.55 -1.26; Ta 8.16 8.55 -1.26; Al 5.44 0.00 -1.05; Al 0.00 0.00 -1.05; Al 8.16 4.28 -1.05; Al 2.72 4.27 -1.05; Al 5.44 8.55 -1.05; Al 0.00 8.55 -1.05; Al 6.80 2.14 0.00; Al 1.36 2.14 0.00; Al -1.36 6.41 0.00; Al 4.08 6.41 0.00; Al 6.80 10.69 0.00; Al 1.36 10.69 0.00; Al 4.08 2.14 0.00; Al 9.52 2.14 0.00; Al 6.80 6.41 0.00; Al 1.36 6.41 0.00; Al 4.08 10.69 0.00; Al -1.36 10.69 0.00"}, "layers": [{"copies": 1, "per_nm²": 0.7, "each_further_copy_eV": {"rev-vdW-DF2": 2.27, "r²SCAN+rVV10": 2.57, "optB88-vdW": 2.16, "RPBE": 2.85, "range": "0.69 eV, 28% of their mean size (0.41 eV without RPBE)", "signs": "agree"}, "in_rev-vdW-DF2": {"copies_by_their_bonds": {"C to 2 Al and 1 Ta; N to 2 Al": 1}, "bonds_to_the_slab_Å": {"C–Al": "2.14", "C–Ta": "2.03", "N–Al": "2.04 to 2.05"}, "mean_bader_charge_e": -1.87, "work_function_eV": 4.11, "largest_move_of_a_slab_atom_Å": 0.28, "the_last_copy's_wavenumbers_cm-1": "259 297 426 494 495 1469", "structure_Å": "C 2.72 0.89 0.59; N 2.72 1.86 1.41"}}, {"copies": 4, "per_nm²": 2.9, "mean_of_all_copies_eV": {"rev-vdW-DF2": 2.13, "r²SCAN+rVV10": 2.44, "optB88-vdW": 1.97, "RPBE": 2.66}, "in_rev-vdW-DF2": {"copies_by_their_bonds": {"C to 2 Al; N to 1 Al": 2, "C to 1 Al and 1 Ta; N to 2 Al": 1, "C to 2 Al and 1 Ta; N to 2 Al": 1}, "bonds_to_the_slab_Å": {"C–Al": "2.00 to 2.43", "C–Ta": "2.02 to 2.04", "N–Al": "1.94 to 2.19"}, "to_the_nearest_other_copy_Å": "2.95 to 3.42", "work_function_eV": 4.51, "largest_move_of_a_slab_atom_Å": 1.54, "the_last_copy_is_bonded": "C to 2 Al; N to 1 Al", "the_last_copy's_wavenumbers_cm-1": "143 274 328 337 413 1929", "structure_Å": "C 1.43 9.39 0.16; N 0.57 9.98 0.88; C 8.17 0.84 0.58; N 8.16 1.79 1.42; C 7.95 10.97 1.70; N 9.03 11.15 2.15; C 3.23 11.33 1.73; N 2.34 11.83 2.34"}}, {"copies": 6, "per_nm²": 4.3, "mean_of_all_copies_eV": {"rev-vdW-DF2": 2.07, "r²SCAN+rVV10": 2.38, "optB88-vdW": 1.92, "RPBE": 2.63}, "in_rev-vdW-DF2": {"copies_by_their_bonds": {"C to 2 Al; N to 1 Al": 3, "C to 1 Al and 1 Ta; N to 2 Al": 2, "C to 2 Al and 1 Ta; N to 2 Al": 1}, "bonds_to_the_slab_Å": {"C–Al": "2.00 to 2.39", "C–Ta": "2.02 to 2.03", "N–Al": "1.92 to 2.12"}, "to_the_nearest_other_copy_Å": "2.93 to 3.25", "work_function_eV": 4.65, "largest_move_of_a_slab_atom_Å": 1.5, "the_last_copy_is_bonded": "C to 2 Al; N to 1 Al", "the_last_copy's_wavenumbers_cm-1": "142 277 328 335 415 1919", "structure_Å": "C 1.43 9.33 0.17; N 0.56 9.90 0.91; C 8.21 0.88 0.54; N 8.22 1.85 1.37; C 7.95 10.96 1.70; N 9.05 11.12 2.10; C 3.22 2.75 1.78; N 2.36 3.26 2.44; C 1.37 0.88 0.13; N 0.53 1.48 0.87; C 3.22 11.30 1.75; N 2.32 11.78 2.36"}}, {"copies": 8, "per_nm²": 5.7, "mean_of_all_copies_eV": {"rev-vdW-DF2": 2.1, "r²SCAN+rVV10": 2.39, "optB88-vdW": 1.94, "RPBE": 2.64}, "in_rev-vdW-DF2": {"copies_by_their_bonds": {"C to 2 Al; N to 1 Al": 4, "C to 2 Al and 1 Ta; N to 2 Al": 3, "C to 1 Al and 1 Ta; N to 2 Al": 1}, "bonds_to_the_slab_Å": {"C–Al": "2.00 to 2.51", "C–Ta": "2.00 to 2.02", "N–Al": "1.91 to 2.10"}, "to_the_nearest_other_copy_Å": "2.89 to 3.24", "work_function_eV": 4.83, "largest_move_of_a_slab_atom_Å": 1.39, "the_last_copy_is_bonded": "C to 2 Al; N to 1 Al", "the_last_copy's_wavenumbers_cm-1": "138 286 319 345 414 1888", "structure_Å": "C 8.21 0.90 0.53; N 8.24 1.88 1.35; C 1.39 9.25 0.15; N 0.54 9.83 0.93; C 2.82 11.39 1.89; N 3.87 10.91 2.17; C 7.88 10.90 1.68; N 8.99 11.03 2.06; C 1.38 0.81 0.14; N 0.54 1.43 0.88; C 8.44 7.54 0.36; N 8.36 6.58 1.20; C 0.71 6.42 2.00; N -0.13 5.94 2.69; C 3.25 2.70 1.81; N 2.36 3.20 2.44"}}, {"copies": 10, "per_nm²": 7.2, "mean_of_all_copies_eV": {"rev-vdW-DF2": 2.13, "r²SCAN+rVV10": 2.45, "optB88-vdW": 1.95, "RPBE": 2.73}, "in_rev-vdW-DF2": {"copies_by_their_bonds": {"C to 2 Al; N to 1 Al": 3, "C to 2 Al and 1 Ta; N to 2 Al": 2, "C to 1 Al and 1 Ta; N to 2 Al": 2, "C to 3 Al and 1 Ta; N to 2 Al and 1 Ta": 1, "C to 1 Al; N to 2 Al": 1, "C to 1 Al; N to 1 Al": 1}, "bonds_to_the_slab_Å": {"C–Al": "1.95 to 2.54", "C–Ta": "1.98 to 2.64", "N–Al": "1.87 to 2.29", "N–Ta": "2.45"}, "to_the_nearest_other_copy_Å": "2.84 to 3.06", "work_function_eV": 4.82, "largest_move_of_a_slab_atom_Å": 1.63, "the_last_copy_is_bonded": "C to 1 Al and 1 Ta; N to 2 Al", "the_last_copy's_wavenumbers_cm-1": "293 381 456 564 582 1442", "structure_Å": "C 7.93 10.85 1.68; N 9.04 10.99 2.05; C 9.08 3.36 0.50; N 10.10 4.14 1.12; C 7.00 0.76 0.11; N 6.25 1.43 0.91; C 1.48 9.31 0.15; N 0.65 9.90 0.91; C 2.87 11.38 1.88; N 3.89 10.82 2.16; C 1.24 6.89 2.42; N 0.17 6.75 1.91; C 4.63 6.50 2.01; N 5.47 6.16 2.79; C 7.98 7.51 0.23; N 8.00 6.58 1.11; C 2.57 3.10 2.12; N 3.60 2.59 1.88; C 1.39 0.83 0.13; N 0.53 1.43 0.87"}}, {"copies": 12, "per_nm²": 8.6, "mean_of_all_copies_eV": {"rev-vdW-DF2": 2.5, "r²SCAN+rVV10": 2.88, "optB88-vdW": 2.31, "RPBE": 3.15}, "in_rev-vdW-DF2": {"copies_by_their_bonds": {"C to 2 Al; N to 1 Al": 5, "C to 3 Al and 1 Ta; N to 2 Al and 1 Ta": 3, "C to 3 Al and 2 Ta; N to 2 Al and 1 Ta": 2, "C to 1 Al; N to 1 Al": 1, "C to 2 Al and 1 Ta; N to 2 Al and 1 Ta": 1}, "bonds_to_the_slab_Å": {"C–Al": "1.96 to 2.52", "C–Ta": "2.25 to 2.51", "N–Al": "1.87 to 2.10", "N–Ta": "2.14 to 2.38"}, "to_the_nearest_other_copy_Å": "2.83 to 3.05", "copies_under_a_slab_atom": 2, "work_function_eV": 4.73, "largest_move_of_a_slab_atom_Å": 1.78, "the_last_copy_is_bonded": "C to 3 Al and 2 Ta; N to 2 Al and 1 Ta", "the_last_copy's_wavenumbers_cm-1": "315 384 451 492 534 891", "structure_Å": "C 3.13 10.03 1.95; N 2.11 9.57 2.34; C 0.30 6.09 1.86; N -0.76 5.83 2.31; C 5.81 6.85 2.68; N 4.79 6.28 2.84; C 8.36 2.32 1.50; N 7.37 2.38 2.15; C 2.59 1.17 2.47; N 1.42 1.24 2.65; C -2.35 11.27 1.95; N -3.26 11.15 2.69; C -1.08 8.80 0.34; N -2.05 7.77 0.66; C 7.02 5.49 0.45; N 6.04 4.63 0.90; C 1.39 3.83 0.27; N 0.28 3.11 0.64; C 1.56 12.14 0.40; N 0.54 11.22 0.47; C 6.94 10.82 -0.61; N 5.76 11.08 0.23; C 4.18 6.54 -0.70; N 3.17 6.65 0.33"}}, {"copies": 13, "per_nm²": 9.3, "mean_of_all_copies_eV": {"rev-vdW-DF2": 2.36, "r²SCAN+rVV10": 2.68, "optB88-vdW": 2.16, "RPBE": 2.93}, "in_rev-vdW-DF2": {"copies_by_their_bonds": {"C to 2 Al; N to 1 Al": 4, "C to 1 Al and 1 Ta; N to 1 Al and 1 Ta": 2, "C to 1 Al; N to 1 Al": 1, "C to 2 Al and 1 Ta; N to 1 Al": 1, "C to 1 Al": 1, "C to 2 Al; N to 2 Al": 1, "C to 1 Al and 1 Ta; N to 2 Al": 1, "C to 2 Al and 1 Ta; N to 2 Al and 1 Ta": 1, "N to 2 Al": 1}, "bonds_to_the_slab_Å": {"C–Al": "1.96 to 2.51", "C–Ta": "1.96 to 2.54", "N–Al": "1.83 to 2.32", "N–Ta": "2.22 to 2.50"}, "to_the_nearest_other_copy_Å": "2.70 to 3.05", "work_function_eV": 5.54, "largest_move_of_a_slab_atom_Å": 1.72, "the_last_copy_is_bonded": "N to 2 Al", "the_last_copy's_wavenumbers_cm-1": "59 146 216 285 361 1966", "structure_Å": "C 5.97 1.47 1.71; N 5.05 1.40 2.45; C 5.38 4.27 1.42; N 6.07 5.21 1.09; C -2.65 11.26 2.53; N -1.76 12.02 2.35; C 4.99 9.33 2.28; N 6.13 9.06 2.43; C 1.95 7.85 0.35; N 1.45 7.28 1.30; C 3.98 6.62 2.06; N 4.00 6.71 3.22; C 1.03 10.88 1.96; N 2.21 10.73 1.86; C 6.35 11.33 0.28; N 5.11 11.53 0.46; C 2.60 1.10 0.19; N 2.57 2.02 1.07; C 10.50 2.08 2.14; N 9.40 1.68 2.28; C 9.18 9.44 0.53; N 9.84 8.31 0.09; C 9.76 6.12 2.29; N 8.63 6.44 2.26; C 2.22 3.96 3.36; N 1.50 4.46 2.55"}}], "denser_layers": "The search stopped once further copies bound over 3.5 eV more weakly than a lone one on PET-MAD. The last rows may lie past any real saturation.", "unevenness": "In rev-vdW-DF2 these counts lie above patches of a thinner and a denser layer: 4 (0.22 eV a cell), 12 (2.45 eV a cell). Either the copies gather into islands, or the denser layer rebuilds the face, or the cell or the search missed a lower arrangement.", "lower_structures": ["In rev-vdW-DF2, with 12 in the cell, a start in which one of the slab's atoms left its site ended 6.13 eV a cell lower, so that layer is at best metastable.", "In rev-vdW-DF2, with 13 in the cell, a start in which one of the slab's atoms left its site ended 1.04 eV a cell lower, so that layer is at best metastable."], "doubts": ["Some of these results are doubtful; see the notes after them."], "notes_on_the_results": {"doubts": ["With 4, 6, 8, 10, 12, 13 in the cell, atoms of the slab move by up to 1.8 Å, which the listed structures don't show. So those energies include a lifting of atoms or a rebuilding of the face, which wasn't searched for itself. They can lie several eV a cell above the lowest, so no further copy's energy is listed between such a row and the next."]}, "run_times": ["a search for a fragment's layers with the learned potential PET-MAD (112 atoms): 2,799 s on 16 vCPUs (AMD EPYC).", "anneals by molecular dynamics, and relaxations with a learned potential, and not DFT, 7 runs (86 to 110 atoms): 94 to 131 s each on one shared H100.", "relaxations with a learned potential, and not DFT, 7 runs (86 to 110 atoms): 1 to 3 s each on one shared H100.", "rev-vdW-DF2 relaxation of a slab in our DFT code, 28 runs (84 to 110 atoms): 35 to 274 s each on 16 vCPUs (AMD EPYC, Intel Xeon).", "rev-vdW-DF2 single point on a slab in our DFT code, with a search for lower electronic states, 9 runs (84 to 110 atoms): 18 to 507 s each on 16 vCPUs (AMD EPYC, Intel Xeon).", "r²SCAN+rVV10 single point on a slab in our DFT code, with a search for lower electronic states, 8 runs (84 to 110 atoms): 126 to 302 s each on 16 vCPUs (AMD EPYC, Intel Xeon).", "optB88-vdW single point on a slab in our DFT code, with a search for lower electronic states, 8 runs (84 to 110 atoms): 29 to 100 s each on 16 vCPUs (AMD EPYC).", "RPBE single point on a slab in our DFT code, with a search for lower electronic states, 8 runs (84 to 110 atoms): 28 to 139 s each on 16 vCPUs (AMD EPYC, Intel Xeon).", "rev-vdW-DF2 force constants of an adsorbate by finite differences in our DFT code, 7 runs (86 to 110 atoms): 245 to 531 s each on 16 vCPUs (AMD EPYC, Intel Xeon)."]}